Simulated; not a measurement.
{"material": "Ti5Si3", "space_group": "P6_3/mcm (193)", "method": "Plane-wave PAW DFT in our DFT code, on a perfect, fully ordered crystal, which may really be disordered, or stable only at another pressure or temperature. The main method, r²SCAN, relaxed it at 0 K within its space group, and searched its primitive cell for a lower electronic or magnetic state. Its Fermi surface is in r²SCAN, PBEsol, LAK (the meta-GGA of Lebeda, Aschebrock and Kümmel) and HSE06, all from that structure and any moments, with no further search. Spin–orbit coupling is left out unless it's named. The interpolated bands were cut into sheets at a row of energies, for a thermal mean at 295 K, and Chambers's formula was summed over the electrons' semiclassical orbits on them, without magnetic breakdown. Except in any section on phonons, the scattering isn't calculated. Every state is assumed to have either the same mean free path λ or the same relaxation time, whose size then cancels from the weak-field Hall coefficient.", "definitions": "The Hall tensor R is that of E = (R B) × J, and is negative for electrons. Its mean is a third of its trace. The Hall density is 1/|eR|, from that mean, and counts the carriers only for a single round pocket. ρλ is the resistivity times an equal path, and its mean is that of the mean conductivity. The Hall mobility is the size of the mean R over the mean resistivity, so in an anisotropic metal it mixes directions. It's left out where the anisotropy is extreme, or puts it above the mobility for every choice of axes. The ballistic conductance is per area of the named plane. x lies along a, y in the plane of a and b, and z at right angles to both.", "tests": "Our tests, as shares of a Hall tensor's largest component (or of 0.5e-10 m³/C, if that is more), for assumed scattering: in the main method, finer meshes and sheets moved about 4,000 metals' tensors at 0 K by a median 0.3%, about one in 100 by over 10%, and the worst by 56%. Our own sum over the triangles stands in for the orbits where the usual sheets failed, where ρλ differs over tenfold between directions, or where the tensors at 0 and 295 K lie very far apart. In PBEsol, VASP with BoltzTraP2 repeated 131 cells of up to 8 atoms within a median 2.5% for equal paths and 5% for equal times, though a tenth were over about 20% off, and the worst 73%. The finer settings moved the mean transverse magnetoresistance at 100 T nm by a median 0.3% of itself and up to 20%, where it's over 0.001%. HSE06's k-mesh is twice as coarse as the others', and neither it nor the phonons' meshes were tested.", "lab_check": "Our Hall coefficients missed their lab check, which was fixed beforehand for equal paths. In 15 nonmagnetic compounds at room temperature, two of them silicides and none an aluminide, the main method's differed from the measured ones by a median 59%, with one sign wrong, and 5 of 14 elements' signs were wrong too. For equal times the compounds' differed by 57%, with no sign wrong. With the phonons' own scattering they differed by 39%, with no sign wrong, in the 14 that gave a value. Most of the measurements are of films or were read off figures, and three doubtful ones were left out. Other studies of three of our worst misses, which we looked for only afterwards, differ from those used by up to tenfold and lie nearer to ours, so these figures may overstate our errors up to twofold.", "series": ["The Si–Ti system: Hall coefficients", "Crystals in P6_3/mcm with 6 Si and 4+6 X in the primitive cell: Hall coefficients", "Crystals in P6_3/mcm with 4+6 Ti and 6 X in the primitive cell: Hall coefficients"], "doubts": ["Some of these results are doubtful; see the notes after them."], "with_the_phonons'_scattering": "Its phonons weren't calculated, so its stability is unchecked too.", "Hall_coefficient_at_295_K_for_assumed_scattering_1e-10_m3_C": {"r²SCAN": {"equal_mean_free_paths": {"field along a": 0.164, "field along c": 1.48, "mean": 0.603}, "equal_relaxation_times": {"field along a": 0.194, "field along c": 6.34, "mean": 2.24}}, "PBEsol": {"equal_mean_free_paths": {"field along a": 0.096, "field along c": 1.35, "mean": 0.515}, "equal_relaxation_times": {"field along a": 0.167, "field along c": 6.4, "mean": 2.24}}, "LAK": {"equal_mean_free_paths": {"field along a": 0.236, "field along c": 1.29, "mean": 0.588}, "equal_relaxation_times": {"field along a": 0.341, "field along c": 6.34, "mean": 2.34}}, "HSE06": {"equal_mean_free_paths": {"field along a": 1.47, "field along c": 6.44, "mean": 3.13}, "equal_relaxation_times": {"field along a": 1.65, "field along c": 9.38, "mean": 4.23}}}, "its_mean_for_equal_paths": {"sign": "All 4 methods with a value have it positive, though they share that assumption.", "range_across_methods_1e-10_m3_C": 2.62, "as_percent_of_their_mean_size": 220.0}, "from_that_mean": {"r²SCAN": {"sign": "as of holes", "Hall_density_1e22_per_cm3": 10.4, "Hall_density_per_atom": 1.59, "Hall_mobility_for_each_nm_of_path_cm2_V_s": 0.273}, "PBEsol": {"sign": "as of holes", "Hall_density_1e22_per_cm3": 12.1, "Hall_density_per_atom": 1.86, "Hall_mobility_for_each_nm_of_path_cm2_V_s": 0.235}, "LAK": {"sign": "as of holes", "Hall_density_1e22_per_cm3": 10.6, "Hall_density_per_atom": 1.63, "Hall_mobility_for_each_nm_of_path_cm2_V_s": 0.267}, "HSE06": {"sign": "as of holes", "Hall_density_1e22_per_cm3": 2.0, "Hall_density_per_atom": 0.306, "Hall_mobility_for_each_nm_of_path_cm2_V_s": 1.32}}, "by_band_in_r²SCAN_for_equal_paths": {"about": "The bands near the Fermi level, upwards in energy, but for those with next to no part. Two that a screw axis sticks together on a face of the zone count as one.", "bands": [{"percent_of_the_conductivity": 53.6, "part_of_the_mean_Hall_coefficient_1e-10_m3_C": 4.1}, {"percent_of_the_conductivity": 46.4, "part_of_the_mean_Hall_coefficient_1e-10_m3_C": -3.49}]}, "magnetoresistance": {"about": "The rise of the resistivity in a field, in % and to no finer than 0.001, for equal paths. It depends only on the field times the path. A mean is over fields and currents along x, y and z. These values have no lab check.", "transverse_mean": {"r²SCAN": {"100 T nm": 1.0, "1000 T nm": 29.0}, "PBEsol": {"100 T nm": 0.99, "1000 T nm": 29.0}, "LAK": {"100 T nm": 1.1, "1000 T nm": 30.0}, "HSE06": {"100 T nm": 1.1, "1000 T nm": 28.0}}, "longitudinal_mean": {"r²SCAN": {"100 T nm": 0.33, "1000 T nm": 7.8}, "PBEsol": {"100 T nm": 0.33, "1000 T nm": 7.7}, "LAK": {"100 T nm": 0.36, "1000 T nm": 8.3}, "HSE06": {"100 T nm": 0.28, "1000 T nm": 7.6}}, "in_r²SCAN_at_100_T_nm": {"field along x": {"current along x": 0.45, "current along y": 1.2, "current along z": 0.56}, "field along y": {"current along x": 1.2, "current along y": 0.43, "current along z": 0.56}, "field along z": {"current along x": 1.3, "current along y": 1.3}}}, "Fermi_surface": {"r²SCAN": {"rho_lambda_1e-16_ohm_m2": {"along a": 27.0, "along c": 16.2, "mean": 22.1}, "mean_speed_1e5_m_s": 2.93, "ballistic_conductance_1e15_S_m2": {"(0001)": 0.398, "(10-10)": 0.281, "(11-20)": 0.279, "(10-11)": 0.375}}, "PBEsol": {"rho_lambda_1e-16_ohm_m2": {"along a": 26.3, "along c": 16.4, "mean": 21.9}, "mean_speed_1e5_m_s": 2.72, "ballistic_conductance_1e15_S_m2": {"(0001)": 0.396, "(10-10)": 0.288, "(11-20)": 0.287, "(10-11)": 0.377}}, "LAK": {"rho_lambda_1e-16_ohm_m2": {"along a": 27.2, "along c": 16.0, "mean": 22.1}, "mean_speed_1e5_m_s": 2.97, "ballistic_conductance_1e15_S_m2": {"(0001)": 0.402, "(10-10)": 0.278, "(11-20)": 0.276, "(10-11)": 0.378}}, "HSE06": {"rho_lambda_1e-16_ohm_m2": {"along a": 28.8, "along c": 17.5, "mean": 23.7}, "mean_speed_1e5_m_s": 3.89, "ballistic_conductance_1e15_S_m2": {"(0001)": 0.368, "(10-10)": 0.261, "(11-20)": 0.26, "(10-11)": 0.348}}}, "at_0_K": {"Hall_coefficient_1e-10_m3_C": {"r²SCAN": {"equal_mean_free_paths": {"field along a": 0.994, "field along c": 0.371, "mean": 0.787}, "equal_relaxation_times": {"field along a": 0.493, "field along c": 5.48, "mean": 2.15}}}, "largest_change_of_a_component_with_finer_meshes_and_sheets_in_r²SCAN": {"equal_mean_free_paths": {"1e-10_m3_C": 0.003, "percent_of_the_largest_component": 0.3}, "equal_relaxation_times": {"1e-10_m3_C": 0.002, "percent_of_the_largest_component": 0.0}}}, "copper_calculated_likewise": {"Hall_coefficient_at_295_K_1e-10_m3_C": {"with_the_phonons'_scattering": {"r²SCAN": -0.399, "PBEsol": -0.389, "RPBE": -0.477}, "equal_mean_free_paths": {"r²SCAN": -0.357, "PBEsol": -0.358, "LAK": -0.35, "HSE06": -0.375}, "equal_relaxation_times": {"r²SCAN": -0.452, "PBEsol": -0.453, "LAK": -0.444, "HSE06": -0.472}}, "transverse_magnetoresistance_at_100_T_nm_percent": {"r²SCAN": 0.027, "PBEsol": 0.027, "LAK": 0.027, "HSE06": 0.028}}, "structure_in_r²SCAN": {"conventional_cell": {"lengths_A": [7.4441, 7.4441, 5.1117], "angles_deg": [90.0, 90.0, 120.0]}, "primitive_vectors_A": [[7.4441, 0.0, 0.0], [-3.7221, 6.4468, 0.0], [0.0, 0.0, 5.1117]], "fractional_sites": [["Ti", 0.3333, 0.6667, 0.5], ["Ti", 0.6667, 0.3333, 0.0], ["Ti", 0.6667, 0.3333, 0.5], ["Ti", 0.3333, 0.6667, 0.0], ["Ti", 0.2505, 0.0, 0.75], ["Ti", 0.2505, 0.2505, 0.25], ["Ti", 0.0, 0.7495, 0.25], ["Ti", 0.0, 0.2505, 0.75], ["Ti", 0.7495, 0.7495, 0.75], ["Ti", 0.7495, 0.0, 0.25], ["Si", 0.6081, 0.0, 0.75], ["Si", 0.6081, 0.6081, 0.25], ["Si", 0.0, 0.3919, 0.25], ["Si", 0.0, 0.6081, 0.75], ["Si", 0.3919, 0.3919, 0.75], ["Si", 0.3919, 0.0, 0.25]]}, "notes_on_the_results": {"doubts": ["In HSE06 the program warned of a possible lower state, with a gap or unpaired spins, though true metals can get that warning too. None was searched for.", "In r²SCAN its bands' parts of the mean Hall coefficient for equal paths nearly cancel, so unequal scattering could change even its sign."]}, "run_times": ["r²SCAN relaxation of the crystal, with a search for lower electronic states, in our DFT code (16 atoms): 164 s on 16 vCPUs (AMD EPYC).", "r²SCAN Fermi sheets at 295 K, with their orbits in a magnetic field, in our DFT code (16 atoms): 403 s on 16 vCPUs (Intel Xeon).", "r²SCAN Fermi sheets at 0 K, with their orbits in a magnetic field, in our DFT code, 2 runs (16 atoms): 26 to 27 s each on 16 vCPUs (AMD EPYC, Intel Xeon).", "PBEsol Fermi sheets at 295 K, with their orbits in a magnetic field, in our DFT code (16 atoms): 350 s on 16 vCPUs (Intel Xeon).", "LAK Fermi sheets at 295 K, with their orbits in a magnetic field, in our DFT code (16 atoms): 340 s on 16 vCPUs (Intel Xeon).", "HSE06 Fermi sheets at 295 K, with their orbits in a magnetic field, in our DFT code (16 atoms): 212 s on 16 vCPUs (Intel Xeon)."]}